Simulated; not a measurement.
{"formula": "HfMn4Al", "space_group": "F-43m", "property": "magnetic ground state among collinear orders", "method": {"name": "r²SCAN", "program": "dft", "known_error": "On metals of V to Ni other than oxides and halides in our tests, it told rightly whether a magnet has a net moment or is an antiferromagnet in 82 of 96, made strong magnets' net moments 14% too large on average, and gave moments to 13 of 22 that have no magnetic order. Its competing phases and elements may have used any of our builds. Put on one zero, their energies agreed within 0.13 meV per atom in nine of ten, but about one magnetic run in fifty ended in another state."}, "notes": ["The moments are spins alone, and a site's is that within a sphere whose radius is about 0.4 of its atom's shortest bond.", "The values with spin–orbit coupling rest on a further run, with no atom moved and the spins started along c. All the others leave it out.", "Plain r²SCAN's moments in the antiferromagnetic metals that we tested were about right where the measured ones are large, but 1 to 2 μB too high where those are about 2 μB or less. Plain r²SCAN also gives moments, small or large, to many metals that have no magnetic order."], "caution": "Some of these results are doubtful; see the notes after them.", "structure": {"cell": {"a": 7.009}, "sites": [["Hf", "4a", 0, 0, 0], ["Mn", "16e", 0.6234, 0.6234, 0.6234], ["Al", "4c", 0.25, 0.25, 0.25]], "relaxed_in": "r²SCAN", "starting_structure": "a calculated one from the Alexandria database"}, "values": {"magnetic_order": "antiferromagnetic", "kind_of_order_is_decided_in_this_method": true, "net_moment_μB_per_formula_unit": 0.0, "site_moments_μB": {"Mn": [2.65, -2.65], "Al": [0.04, -0.04]}, "with_spin_orbit": {"sizes_of_spin_moments_μB": {"Mn": 2.66}}, "without_it_on_the_same_k_points": {"sizes_of_spin_moments_μB": {"Mn": 2.66}}, "list_of_orders": [{"order": "the ground state's order (spins opposed in 2/3 of the Mn–Mn pairs at 2.45 Å, none at 2.51 Å and 2/3 at 4.29 Å)", "energy_meV_per_magnetic_atom": -276}, {"order": "spins opposed in 2/3 of the Mn–Mn pairs at 2.45 Å, 2/3 at 2.51 Å and 2/3 at 4.29 Å", "energy_meV_per_magnetic_atom": -209}, {"order": "spins opposed in 2/3 of the Mn–Mn pairs at 2.45 Å, 2/3 at 2.51 Å and 1/3 at 4.29 Å", "energy_meV_per_magnetic_atom": -197}, {"order": "spins opposed in none of the Mn–Mn pairs at 2.45 Å, 2/3 at 2.51 Å and 2/3 at 4.29 Å", "energy_meV_per_magnetic_atom": -167}, {"order": "parallel spins", "energy_meV_per_magnetic_atom": 0}]}, "ground_state": {"method": "r²SCAN", "program": "dft", "energy_above_hull_meV_per_atom": 76}, "notes_on_the_results": {"notes": ["By their coarse meshes of k-points, the list's energies can be several meV off.", "Spins are opposed in 2/3 of the Mn–Mn pairs at 2.45 Å and in none at 2.51 Å. The spins form (100) layers 1.8 Å apart, two up and two down.", "This is the lowest state found from 20 collinear starts. The list's distances and energies, per Mn, are from rougher runs with fewer k-points, on one structure close to the final one. With the two compared states relaxed and with the full k-points, this state lies 209 meV per Mn below the state whose large Mn spins are parallel. The list leaves out further states, from −93 up.", "In its magnetic order, a distortion strains the crystal by up to 1.0% and shifts atoms by up to 0.03 Å, which is averaged out in the structure that is given."]}}